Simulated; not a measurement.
{"formula": "Cs4Pr6OsI13", "space_group": "C2/m", "property": "Mössbauer parameters", "of": {"nucleus": "189Os"}, "method": {"name": "r²SCAN+rVV10", "program": "our DFT code", "known_error": "In our tests its isomer shifts missed 5 measured ones by 0.18 mm/s on average, of a range of 5.3."}, "notes": ["The parameters are for atoms at rest. They are calculated with harder PAW data than usual. Velocities are for the γ ray of 36.2 keV. The coupling is eQVzz, for the ground level's tabulated quadrupole moment Q of +860 mb (Stone, IAEA, INDC(NDS)-0833, 2021).", "The hyperfine field rests on the calculated magnetic order, leaves out its orbital and dipolar parts, which can be as large, and isn't given as a value. It has hardly been tested at this nucleus, and may be several times off.", "The isomer shift is against a source of ¹⁸⁹Ir, from the density at the nucleus by a straight line that is fitted to the measured shifts of 5 sites. So few sites, none of them in an alloy, make the known error itself unsure, and three of them are complex ions, which we calculated in salts of our own choice. We haven't compared this nucleus's calculated couplings with measured ones. Any hyperfine field from the 4f moments of Pr is left out.", "Spin–orbit coupling is left out, which can move the gradients at and beside Os and I. In our tests it moved some heavy elements' by next to nothing, and Bi's in Bi₂Se₃ by over half.", "The gradients are those of the magnetic state, whose order, uneven filling of the orbitals or slight distortion can give a site a gradient or an asymmetry that the structure's symmetry forbids.", "The remaining notes are on the crystal's structure and ground state.", "Pr is calculated as trivalent, with its 4f electrons held in the core, so their moment and levels are left out. Its PAW file is pslibrary's, regenerated with an added f projector that was set by agreement with VASP.", "The ground state's values with spin–orbit coupling are our DFT code's without it, plus the changes that VASP finds in r²SCAN, since our DFT code can't add it with our PAW files that hold 4f electrons in the core.", "r²SCAN+rVV10 can choose the wrong magnetic order, or give one to a crystal that really has none."], "caution": "The crystal's structure or ground state is in some doubt; see the notes after the results.", "structure": {"cell": {"a": 14.4, "b": 13.775, "c": 12.367, "beta": 119.82}, "sites": [["Cs", "4g", 0, 0.2856, 0], ["Cs", "4i", 0.3222, 0, 0.2091], ["Pr", "4i", 0.0102, 0, 0.7275], ["Pr", "8j", 0.1602, 0.1452, 0.5852], ["Os", "2c", 0, 0, 0.5], ["I", "2a", 0, 0, 0], ["I", "4h", 0, 0.3304, 0.5], ["I", "4i", 0.3733, 0, 0.7243], ["I", "8j", 0.1663, 0.1668, 0.3259], ["I", "8j", 0.191, 0.164, 0.8623]], "relaxed_in": "r²SCAN+rVV10", "starting_structure": "a calculated one from the Materials Project"}, "values": {"sites": {"Os": {"isomer_shift_mm_per_s": -2.86, "contact_hyperfine_field_T": null}}}, "ground_state": {"method": "r²SCAN+rVV10", "program": "our DFT code", "energy_above_hull_meV_per_atom": 0, "magnetic_order_without_4f_moments": "ferromagnetic", "kind_of_order_is_decided_in_this_method": false}, "notes_on_the_results": {"notes": ["At Os the calculation gives a contact hyperfine field of −30.2 T, counted as positive along the crystal's net spin moment.", "By Löwdin's projections, Os's d orbitals hold 6.96 electrons, and dxy + dx²−y² − (dxz + dyz)/2 − dz² is −0.02, with z along the axis of Vzz. These counts move charge from anions to cations, so they compare only between sites with like neighbours, and to about 0.03 electron. A positive imbalance makes Vzz more positive, but uneven p orbitals, which aren't counted, often outweigh it.", "The remaining notes are on the crystal's structure and ground state.", "The magnetic order is undecided, since a rougher run with opposed spins, which are slight within the atomic spheres, ended near or below parallel spins and wasn't followed up.", "The ground state's band edges weren't searched for again with spin–orbit coupling, so its gap with that may be too wide.", "In r²SCAN+rVV10, a gap as narrow as this crystal's is often half the real one, or less."]}, "run_times": {"this_property": ["Our DFT code, r²SCAN+rVV10 single point with electric field gradients (24 atoms, 36 k-points, spin-polarised, 800 eV cutoff): 10 min on 16 vCPUs (Intel Xeon).", "Our DFT code, r²SCAN+rVV10 single point (24 atoms, 36 k-points, spin-polarised): 3.7 min on 16 vCPUs (Intel Xeon).", "Together these used 3.8 vCPU-hours."]}}